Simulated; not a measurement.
{"material": "amorphous SiO₂/largely crystalline HfO₂ with an oxide layer of 75% Tb and 25% Y", "family": "dipole layers between amorphous silica and largely crystalline hafnia", "design": {"dopant": "Tb", "codopant": "Y", "share": 25}, "added_cations_1e14_per_cm2": {"Tb": 5.44, "Y": 1.81}, "method": "Learned potentials made this structure. NEP89 quenched the two films, and PET-MAD relaxed them, and then, with every mass set to 25 u, melted the middle of the stack at 5000 K, held it at 3200 K for 4.5 ps, cooled it to 1400 K in 9 ps and then to 100 K, and relaxed it. r²SCAN in our DFT code at 500 eV (PAW, Γ point, dipole correction) then relaxed it for up to 12 steps, towards 0.12 eV/Å. Atoms tagged 0 stayed where the potentials put them, and those tagged 2 moved as one body. The undoped stacks' and crystalline oxides' values were calculated beforehand in our DFT code, with the same PAW files. A threshold shift is the vacuum step of a blank, which is the same stack with a layer of HfO₂, less this stack's. The learned potential is poor for open 4f shells, so it melted Y in place of Tb, and only the DFT relaxation tells the two apart. There Tb is trivalent, with its 4f electrons held in the core, so their levels are left out of the gap.", "check_against_measurements": "This method missed its check: for six elements, differences between mean shifts were 0.32 V off, where 0.25 was allowed and predicting no change gives 0.44. That supports a large change's direction, and not its size. The other quantities are unchecked. No measured shift was compared for Tb. Measured with Y alone, in other stacks: −0.14 V for 0.1 nm of its oxide, and −0.22 V for 0.7 nm (Zheng et al., IEEE Transactions on Electron Devices, 2022).", "limits": "There is no silicon channel, gate metal or fixed charge, and the layer was put at the interface by hand. The potentials have no explicit long-range electrostatics. PET-MAD's energies favour large dipoles more than r²SCAN's do, so it probably exaggerates differences between layers. The slab's free faces can set its gap. The melt's height is fixed by an assumed volume for each oxide, which the added thickness mostly repeats.", "note": "This is one small glass. Its step scatters from glass to glass by 0.6 to 1.2 V, depending on the layer, so only the mean of many is a prediction. A state's shares are as our DFT code divides it among the atoms, and another division would give other shares.", "caution": "Some of these results are doubtful; see the notes after them.", "zero_of_the_shifts": "The blank only adds HfO₂ to HfO₂, which should shift nothing, yet its vacuum step lies 0.26 ± 0.05 V from that of the stack with no layer, for an unknown cause. So the zero of these shifts is unsure by about that much, and those from the blank were mostly more negative than the measured ones.", "threshold_shift_of_all_cells_V": {"mean": -0.45, "standard_error": 0.07, "cells": 126, "mean_from_the_stack_with_no_layer": -0.193}, "r2SCAN": {"vacuum_step_hafnia_less_silica_eV": -1.117, "slab_gap_eV": 4.011, "highest_filled_state_shares": {"O": 0.94, "Si": 0.02, "Hf": 0.01, "Tb": 0.02, "Y": 0.01}, "lowest_empty_state_shares": {"O": 0.37, "Si": 0.0, "Hf": 0.62, "Tb": 0.0, "Y": 0.0}, "threshold_shift_V": -0.811, "largest_force_left_eV_per_angstrom": 0.217, "dopants": {"Tb": {"effective_coordination_number": 5.42, "oxygen_bond_angstrom": 2.278, "share_of_its_oxygens_on_Si": 0.5, "share_of_its_oxygens_on_Hf": 0.58}, "Y": {"effective_coordination_number": 5.29, "oxygen_bond_angstrom": 2.275, "share_of_its_oxygens_on_Si": 0.64, "share_of_its_oxygens_on_Hf": 0.45}}, "Si_O_Si_bridges": 40, "oxygens_on_one_Si": 16, "O_O_bonds": 0}, "structure_from_the_learned_potentials": {"cell_angstrom": [10.5, 10.5, 29.0], "elements": "O O O O Si O O Si Si Si O O Si O O O O Si Si O O O O O Si Si O Si O O O O O Si Si Si O Si Si Si Si O O O O O O Si O O O O O O O O O O Si Si Si O O Si O O Si O O O Si O O O O O Hf O O Hf O O O O Hf O O O O O O O Hf O Hf O Hf O O Hf O O Hf Hf Hf Hf O Hf Hf O O Hf O O Hf O O O O O O Hf Hf O Hf O O O O O Hf Hf Hf O O Hf O Hf O O Hf O O O Tb O O Tb O Tb Y Tb O Y O O O O O Tb O O Tb O", "tags": "10110100000110001001000101100101011111111000110110010101111011101001000121111222212212211111221112221112111221121212212121112112121222221221122211111111111111111111", "positions_angstrom": [[2.85, 8.466, 9.548], [8.428, 9.501, 7.27], [1.142, 2.502, 9.542], [8.894, 3.485, 10.734], [6.46, 1.243, 5.794], [6.056, 5.646, 18.322], [7.334, 5.438, 5.511], [0.918, 10.482, 6.308], [5.293, 10.36, 8.038], [8.407, 6.592, 5.969], [3.147, 2.494, 5.877], [6.509, 9.972, 14.946], [7.55, 8.306, 11.168], [2.041, 4.934, 5.847], [6.105, 4.55, 7.76], [6.341, 0.931, 7.386], [5.148, 10.343, 9.613], [0.314, 2.493, 8.12], [7.405, 8.448, 7.966], [3.96, 9.495, 11.826], [0.814, 1.424, 7.03], [8.409, 8.034, 5.138], [5.873, 8.886, 7.577], [4.584, 5.244, 9.946], [0.693, 5.272, 6.715], [0.681, 7.357, 15.258], [5.162, 1.219, 11.794], [3.574, 0.929, 5.922], [9.287, 2.164, 8.514], [5.158, 2.763, 9.602], [3.861, 0.274, 7.398], [2.213, 9.709, 18.531], [2.281, 0.068, 5.41], [1.392, 9.076, 9.036], [2.965, 8.351, 11.202], [9.52, 4.736, 11.522], [1.572, 8.493, 11.912], [0.704, 6.38, 9.52], [8.781, 2.051, 10.069], [10.422, 2.471, 16.203], [5.257, 10.194, 11.189], [7.872, 6.982, 7.461], [10.147, 10.115, 5.359], [5.003, 0.852, 5.124], [6.614, 9.573, 11.732], [0.34, 7.962, 9.553], [0.218, 3.897, 7.379], [6.0, 2.4, 10.949], [1.542, 1.403, 12.087], [9.927, 5.966, 5.944], [1.153, 6.205, 7.942], [3.739, 6.982, 11.694], [7.592, 0.254, 5.133], [9.947, 5.694, 10.27], [3.555, 4.084, 7.887], [7.275, 1.575, 10.326], [8.862, 8.482, 12.108], [6.739, 7.001, 11.539], [0.923, 1.279, 10.618], [6.264, 4.364, 6.129], [3.387, 5.525, 11.02], [1.374, 10.468, 9.832], [1.963, 5.753, 10.314], [4.898, 4.13, 8.801], [9.803, 1.039, 10.873], [6.743, 2.852, 5.679], [3.355, 4.049, 6.262], [0.164, 4.268, 12.594], [0.94, 9.397, 7.512], [4.732, 4.597, 5.573], [8.635, 9.6, 5.661], [7.658, 8.546, 9.56], [4.545, 9.613, 22.061], [8.404, 5.263, 12.558], [7.238, 5.402, 14.999], [2.648, 2.815, 17.678], [2.594, 4.539, 16.443], [7.314, 0.866, 23.821], [2.016, 9.611, 21.855], [0.774, 2.613, 23.443], [7.313, 7.869, 23.832], [9.186, 2.496, 15.134], [7.313, 4.362, 23.827], [4.87, 4.367, 23.869], [7.989, 0.81, 15.599], [4.87, 7.861, 23.872], [4.549, 2.615, 22.056], [4.495, 0.191, 17.742], [2.208, 5.731, 17.905], [3.334, 4.429, 20.228], [4.334, 5.038, 15.771], [1.321, 8.666, 14.548], [6.018, 2.614, 23.45], [9.792, 9.612, 22.064], [4.076, 9.718, 19.428], [6.57, 2.037, 15.088], [9.666, 2.75, 19.595], [4.872, 0.866, 23.872], [7.265, 6.122, 21.872], [6.017, 9.613, 23.453], [8.544, 0.99, 20.207], [9.765, 6.896, 14.615], [5.695, 9.364, 16.724], [0.768, 6.114, 23.446], [2.34, 2.734, 19.675], [7.795, 9.836, 19.362], [9.747, 9.512, 18.766], [3.43, 7.863, 22.34], [6.013, 6.114, 23.453], [0.725, 1.307, 19.8], [5.949, 9.084, 19.058], [8.678, 7.865, 22.354], [0.747, 3.952, 19.759], [7.263, 9.615, 21.868], [7.471, 5.897, 19.602], [4.547, 6.115, 22.053], [10.126, 4.367, 23.874], [7.497, 0.056, 17.456], [2.067, 7.867, 23.819], [0.75, 7.547, 19.823], [9.794, 6.117, 22.06], [2.339, 6.197, 19.77], [0.882, 9.82, 19.899], [3.453, 0.938, 20.256], [3.433, 4.365, 22.338], [3.195, 2.23, 14.81], [9.042, 10.001, 14.484], [2.02, 2.616, 21.855], [3.469, 7.82, 20.18], [2.067, 4.36, 23.812], [9.891, 7.483, 18.391], [3.435, 0.864, 22.338], [8.681, 4.366, 22.352], [10.127, 0.865, 23.872], [9.796, 2.617, 22.06], [0.772, 9.611, 23.445], [8.291, 7.813, 20.003], [8.684, 0.865, 22.35], [2.067, 0.861, 23.809], [9.708, 2.753, 17.641], [5.922, 6.183, 16.374], [2.017, 6.12, 21.859], [10.124, 7.862, 23.876], [7.269, 2.619, 21.866], [6.177, 5.48, 12.893], [0.597, 1.039, 16.171], [6.216, 3.506, 12.023], [7.741, 8.132, 14.339], [0.813, 3.738, 15.567], [1.971, 3.213, 13.268], [3.55, 7.836, 14.687], [9.22, 4.729, 14.51], [5.568, 7.222, 14.234], [0.053, 9.618, 12.922], [0.419, 7.704, 16.802], [3.973, 9.952, 15.257], [4.515, 7.727, 16.696], [7.172, 7.868, 16.526], [3.389, 4.455, 12.216], [4.998, 1.134, 14.143], [8.428, 4.241, 20.244], [1.88, 6.212, 15.155], [2.682, 0.744, 16.533], [8.847, 5.872, 18.2]]}, "structure_after_r2SCAN": {"cell_angstrom": [10.5, 10.5, 29.0], "elements": "O O O O Si O O Si Si Si O O Si O O O O Si Si O O O O O Si Si O Si O O O O O Si Si Si O Si Si Si Si O O O O O O Si O O O O O O O O O O Si Si Si O O Si O O Si O O O Si O O O O O Hf O O Hf O O O O Hf O O O O O O O Hf O Hf O Hf O O Hf O O Hf Hf Hf Hf O Hf Hf O O Hf O O Hf O O O O O O Hf Hf O Hf O O O O O Hf Hf Hf O O Hf O Hf O O Hf O O O Tb O O Tb O Tb Y Tb O Y O O O O O Tb O O Tb O", "tags": "10110100000110001001000101100101011111111000110110010101111011101001000121111222212212211111221112221112111221121212212121112112121222221221122211111111111111111111", "positions_angstrom": [[2.951, 8.453, 9.509], [8.428, 9.501, 7.27], [1.19, 2.509, 9.502], [9.229, 3.404, 10.881], [6.46, 1.243, 5.794], [6.286, 6.499, 18.119], [7.334, 5.438, 5.511], [0.918, 10.482, 6.308], [5.293, 10.36, 8.038], [8.407, 6.592, 5.969], [3.147, 2.494, 5.877], [6.85, 10.829, 14.689], [7.624, 8.375, 11.11], [2.041, 4.934, 5.847], [6.105, 4.55, 7.76], [6.341, 0.931, 7.386], [5.194, 10.38, 9.626], [0.314, 2.493, 8.12], [7.405, 8.448, 7.966], [4.105, 9.43, 11.827], [0.814, 1.424, 7.03], [8.409, 8.034, 5.138], [5.873, 8.886, 7.577], [4.595, 5.264, 9.9], [0.693, 5.272, 6.715], [1.18, 8.053, 15.016], [5.216, 1.278, 11.794], [3.574, 0.929, 5.922], [9.287, 2.164, 8.514], [5.17, 2.782, 9.62], [3.861, 0.274, 7.398], [2.54, 10.544, 18.234], [2.281, 0.068, 5.41], [1.49, 9.086, 9.018], [3.095, 8.284, 11.16], [9.615, 4.851, 11.462], [1.739, 8.455, 11.921], [0.726, 6.422, 9.5], [8.873, 2.063, 10.1], [10.721, 3.276, 15.991], [5.35, 10.255, 11.208], [7.872, 6.982, 7.461], [10.147, 10.115, 5.359], [5.003, 0.852, 5.124], [6.742, 9.674, 11.714], [0.421, 8.013, 9.574], [0.218, 3.897, 7.379], [6.007, 2.509, 10.98], [1.524, 1.441, 12.053], [9.927, 5.966, 5.944], [1.153, 6.205, 7.942], [3.854, 6.918, 11.666], [7.592, 0.254, 5.133], [9.907, 5.725, 10.117], [3.555, 4.084, 7.887], [7.34, 1.76, 10.412], [8.955, 8.593, 12.001], [6.784, 7.07, 11.393], [0.994, 1.282, 10.556], [6.264, 4.364, 6.129], [3.401, 5.493, 10.983], [1.548, 10.476, 9.832], [1.985, 5.823, 10.295], [4.898, 4.13, 8.801], [9.877, 0.932, 10.746], [6.743, 2.852, 5.679], [3.355, 4.049, 6.262], [0.368, 4.774, 12.49], [0.94, 9.397, 7.512], [4.732, 4.597, 5.573], [8.635, 9.6, 5.661], [7.719, 8.642, 9.52], [4.832, 10.496, 21.727], [8.469, 5.348, 12.476], [7.686, 6.345, 14.873], [3.041, 3.568, 17.392], [3.107, 5.189, 16.011], [7.601, 1.75, 23.486], [2.303, 10.494, 21.52], [1.061, 3.496, 23.109], [7.6, 8.752, 23.498], [9.662, 3.218, 14.745], [7.6, 5.245, 23.493], [5.157, 5.25, 23.535], [8.4, 1.574, 15.294], [5.157, 8.744, 23.538], [4.836, 3.498, 21.722], [4.85, 1.041, 17.5], [2.906, 6.393, 17.543], [3.631, 5.286, 19.927], [4.91, 5.663, 15.35], [1.748, 9.475, 14.456], [6.306, 3.497, 23.115], [10.079, 10.496, 21.73], [4.403, 10.559, 19.175], [7.037, 2.922, 14.931], [9.971, 3.629, 19.285], [5.159, 1.749, 23.538], [7.552, 7.005, 21.537], [6.304, 10.496, 23.118], [8.855, 1.868, 19.883], [10.283, 7.731, 14.219], [6.035, 10.237, 16.472], [1.055, 6.997, 23.111], [2.665, 3.601, 19.347], [8.116, 10.708, 19.066], [10.063, 10.376, 18.427], [3.718, 8.746, 22.006], [6.3, 6.997, 23.118], [1.03, 2.171, 19.464], [6.276, 9.945, 18.798], [8.965, 8.748, 22.02], [1.062, 4.83, 19.334], [7.55, 10.498, 21.533], [7.753, 6.766, 19.324], [4.835, 6.999, 21.718], [10.413, 5.25, 23.54], [7.847, 0.888, 17.158], [2.354, 8.75, 23.484], [1.052, 8.361, 19.43], [10.081, 7.0, 21.725], [2.65, 7.02, 19.358], [1.18, 10.686, 19.571], [3.748, 1.806, 19.933], [3.721, 5.248, 22.003], [3.45, 3.118, 14.743], [9.357, 10.682, 14.161], [2.307, 3.499, 21.52], [3.76, 8.664, 19.849], [2.354, 5.244, 23.478], [10.134, 8.346, 18.07], [3.722, 1.747, 22.004], [8.968, 5.249, 22.018], [10.414, 1.748, 23.538], [10.083, 3.5, 21.726], [1.059, 10.494, 23.11], [8.601, 8.686, 19.716], [8.971, 1.748, 22.015], [2.354, 1.745, 23.474], [9.853, 3.574, 17.324], [6.22, 7.029, 16.182], [2.304, 7.003, 21.525], [10.412, 8.745, 23.542], [7.556, 3.502, 21.532], [6.338, 5.826, 13.043], [0.89, 1.841, 16.0], [6.108, 3.599, 12.127], [7.963, 8.845, 14.142], [1.128, 4.545, 15.431], [1.828, 3.328, 13.236], [3.935, 8.751, 14.336], [9.619, 5.545, 14.339], [5.896, 7.904, 14.023], [0.245, 9.769, 12.733], [0.804, 8.208, 16.568], [4.352, 10.834, 14.982], [4.86, 8.582, 16.398], [7.503, 8.711, 16.363], [3.307, 4.324, 12.056], [5.355, 2.164, 13.99], [8.74, 5.113, 19.928], [2.394, 6.957, 14.854], [2.993, 1.468, 16.34], [9.094, 6.727, 17.907]]}, "notes_on_the_results": {"known_limit": "Where our DFT code holds a lanthanide's 4f shell in the core, it uses pslibrary's PAW files with an added f projector. That projector was set by agreement with VASP, so a repeat in VASP isn't wholly independent. "}, "run_times": ["melt and quench of 2 cells with the learned potential PET-MAD, 64 runs (164 atoms): 2,499 to 4,549 s each on 4 vCPUs (AMD EPYC, Intel Xeon).", "r²SCAN relaxation in our DFT code, 127 runs (164 atoms): 147 to 1,082 s each on 16 vCPUs (AMD EPYC, Intel Xeon).", "HSE06 single point in our DFT code, 4 runs (164 atoms): 562 to 1,181 s each on 16 vCPUs (AMD EPYC, Intel Xeon)."]}